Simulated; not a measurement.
{"formula": "Ra2SbI", "space_group": "R-3m", "property": "refractive index and optical absorption", "method": {"name": "r²SCAN+rVV10 by independent particles, moved to HSE06's gap, without excitons, local fields, phonons or spin–orbit coupling", "program": "dft", "known_error": "In our tests on 54 crystals with direct gaps over 1.2 eV, it missed the refractive index measured below the gap by 3% on average, while Abbe numbers were about a quarter too high, and absorption near the edge was often only half the measured."}, "notes": ["If p, d or f levels of Sb and I form a band edge, spin–orbit coupling mixes them, which can brighten a weak or forbidden transition, though not one that parity forbids, and can shrink the spread between polarisations.", "The onsets share the error of HSE06's gap. In our tests on 150 semiconductors to which it gave 1 to 4 eV, HSE06 missed the measured gap by 0.3 eV on average, and was up to about 1 eV too narrow in ionic ones.", "Coordinates of k are in the reciprocal axes of the conventional cell.", "The remaining notes are on the crystal's structure and ground state.", "Nearly all the compounds of Ra from which the hull is built are copies of like elements' compounds, so a missing competing phase is likelier than usual.", "The gap in r²SCAN+rVV10 is typically 20 to 30% too narrow, by our tests.", "With spin–orbit coupling a gap in r²SCAN+rVV10 is usually too narrow, so it needn't be nearer the real one than the gap without."], "caution": "Some of these results are doubtful; see the notes after them.", "values": {"refractive_index_at_long_wavelengths": 2.45, "electronic_permittivity": 5.99, "refractive_index_at_589_nm": 2.87, "refractive_index_at_589_nm_by_polarisation": {"across c": 2.92, "along c": 2.77}, "birefringence_at_long_wavelengths": 0.039, "birefringence_at_589_nm": 0.148, "abbe_number": null, "onset_of_direct_absorption_at_1_per_μm_eV": 1.69, "onset_above_band_gap_eV": 0.02, "onset_of_direct_absorption_at_10_per_μm_eV": 2.21, "direct_absorption_at_589_nm_per_μm": 8.3, "efficiency_of_an_ideal_solar_cell_0.5_μm_thick_by_direct_absorption_percent": 28.5}, "structure": {"cell": {"a": 5.201, "c": 25.227}, "sites": [["Ra", "6c", 0, 0, 0.2604], ["Sb", "3a", 0, 0, 0], ["I", "3b", 0, 0, 0.5]], "relaxed_in": "r²SCAN+rVV10", "starting_structure": "a guess, made by putting other elements into another crystal's structure, with its cell estimated from like compounds, by learned potentials and a fit to DFT's volumes"}, "ground_state": {"method": "r²SCAN+rVV10", "program": "dft", "energy_above_hull_meV_per_atom": 0, "magnetic_order": "none"}, "notes_on_the_results": {"notes": ["Every transition is moved up by 0.37 eV, which makes the least direct gap 1.68 eV, as in HSE06. That is also its band gap.", "The transition across r²SCAN+rVV10's least direct gap, at the zone-boundary point k = (0, 0.5, 1), is weak: its Kane energy 2|p|²/m is 0.50 eV, as a mean over polarisations (0.76 across c and 0.00 along c). The first transition at that point whose mean Kane energy is 1 eV or more lies 2.38 eV higher.", "Some polarisation reaches 1 per μm at 1.68 eV, and at 1.78 eV all of them do, a spread of 0.10 eV. By axis, it is first reached at 1.68 eV across c and 1.78 eV along c.", "Up to 9 eV, the mean ε₂, smoothed by 0.1 eV, has 5 peaks, of which the lowest in energy and the most prominent are 3.8 at 2.6 eV, 6.4 at 3.6 eV, 6.8 at 4.9 eV and 3.5 at 8.4 eV.", "Light of 589 nm lies above the direct gap, so the index there is the real part of a complex one, which we haven't tested and which can change fast with the wavelength. The mean index doesn't rise from 656 nm to 486, where it is 2.87 and 2.81, so it has no Abbe number.", "Sunlight (AM1.5G) offers 23.2 mA/cm² above the band gap of 1.68 eV, of which a film 500 nm thick on a mirror, with no reflection at its front, absorbs 22.5. With only the radiative loss of a perfect absorber with that gap, a film's efficiency would be 28.5%.", "Spin–orbit coupling, which is left out, narrows the least direct gap by 0.14 eV, and may move the onsets by as much."]}, "run_times": {"this_property": ["HSE06 single point with band energies (4 atoms, 108 k-points, bands at 2 k-points): 51 s on 16 vCPUs (Intel Xeon).", "r²SCAN+rVV10 single point with independent-particle optics, 2 runs (4 atoms, 108 k-points): 24 s (1 k-point for the optics, 19 empty bands) and 8.1 min (43 empty bands, k·p interpolation between the k-points) on 4 vCPUs (Intel Xeon).", "Together these used 48 vCPU-minutes."]}}